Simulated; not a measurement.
{"formula": "Pt5ZnAs", "space_group": "P4/mmm", "property": "phonon-limited electrical resistivity", "method": {"name": "An attempt at harmonic phonons and their coupling to the electrons by linear response in PBEsol, with spin–orbit coupling, and then at the Boltzmann equation, whose result our own script scales to the converged plasma energy", "program": "dft"}, "notes": ["The second relaxation has no spin–orbit coupling.", "It's in PBEsol since we don't run r²SCAN's linear response with spin–orbit coupling."], "caution": "Some of these results are doubtful; see the notes after them.", "structure": {"cell": {"a": 3.922, "c": 7.13}, "sites": [["Pt", "1a", 0, 0, 0], ["Pt", "4i", 0, 0.5, 0.2761], ["Zn", "1c", 0.5, 0.5, 0], ["As", "1b", 0, 0, 0.5]], "relaxed_in": "r²SCAN", "starting_structure": "a calculated one from the Materials Project"}, "values": {"resistivity_300K_microohm_cm": null}, "ground_state": {"method": "r²SCAN", "program": "dft", "energy_above_hull_meV_per_atom": 0, "magnetic_order": "none"}, "notes_on_the_results": {"notes": ["No value is given. In PBEsol it has an imaginary harmonic phonon, of 1.8i meV at q = (0.5, 0.5, 0) in the reciprocal axes of the cell that is given, which is small enough to be an error of the meshes or the functional. Over the two modes of that frequency, Pt has 81% of the atoms' mean square displacement and As 19%. That displacement is 54% along c and 46% in the plane of a and b. Of the mean square motion between Pt and its nearest neighbours (Zn, Pt and As), 7% is along the bonds and the rest across them. The interpolated phonons have a larger imaginary one, of 2.3i meV, which may be a real instability or the interpolation's fault. There were 3 runs, in which the phonons' mesh, the k-points and the Fermi surface's mesh stood for supercells of the following widths. At 12, 35 and 94 Å, some phonons came out imaginary between the calculated wavevectors. At 14, 27 and 110 Å, some phonons came out imaginary between the calculated wavevectors, and λ was 0.42. At 16, 31 and 94 Å, a calculated phonon was imaginary, at 1.8i meV. No larger mesh was tried, by our limits on a calculation's memory and time. The last run that gave numbers is the one at 14, 27 and 110 Å.", "The run's numbers follow all the same. They may be far off.", "The DFT code relaxed the crystal again in PBEsol, where its volume is 1.6% smaller. Linear response gave its harmonic phonons and their coupling to the electrons, with spin–orbit coupling, on a mesh that stands for a supercell 14 Å wide. The electrons' smearing of 0.4 eV, with which the phonons were calculated, can hide a weak charge-density wave. For the sums over the Fermi surface, the phonons and their coupling were interpolated onto a much denser mesh.", "By the Boltzmann equation, phonons give a perfect crystal 40.4 μΩ cm at 300 K, as the inverse of its mean conductivity. It is 40.1 in the plane of a and b, and 41.1 along c.", "Carriers, in PBEsol: a plasma energy of 3.60 eV, 0.53 states per eV per atom at the Fermi level, and a root mean square speed of 0.38 × 10⁶ m/s. The plasma energy is a root mean square over directions. It is 3.63 in the plane of a and b, and 3.55 along c. The density of states is averaged over much less than 0.1 eV, and a mean over that range differs from it.", "Scattering: λ = 0.42, and λ_tr = 0.43 with each collision counted by how much it turns the current. Half of λ_tr comes from phonons under 8.5 meV. The lifetime, by Drude's formula, is 9.33 fs.", "In μΩ cm, the resistivity is 1207 λ_tr over the square of the plasma energy in eV, times 0.98 for how fully 300 K excites the phonons, and times 1.03 for the rest: the current favours the states that scatter least, and the bands change within kT of the Fermi level. With only the temperature and the phonons' excitation changed, as in Ziman's formula, it rises by 0.344% per K at 300 K, and falls to 8.58 μΩ cm at 77 K, where that formula errs high. Half of the resistivity at 77 K comes from phonons under 7.3 meV.", "The mean free path, weighted by the current, is 5.01 nm. A square wire 8 nm wide along a, the best of three directions at right angles, would have 58.5 μΩ cm, if its walls scatter every electron diffusely. Wires in other directions may differ: in our two tests on cubic metals, they gave up to 7% more in NiAl, and about twice as much in ReO₃.", "By Drude's formula, the resistivity is scaled from the plasma energy on the Fermi surface's mesh to the converged one. The mean free path isn't scaled, and its change with the mesh isn't given. With an eighth of the points on the mesh for the Fermi surface, the resistivity comes out 1% higher, and the wire's differs by 1%. The density of states on the mesh for the Fermi surface is 3% below the converged one, so λ is probably about as much too low. The figure that is given for the states at the Fermi level is the converged one, and not the mesh's. These numbers are from the run at 14, 27 and 110 Å. The usual correction of the interpolated phonons, from a finer mesh of k-points, couldn't be had, so they are interpolated plainly, which can put λ a fifth or more off."], "on_the_method": {"known_error": "In our tests on 16 heavy metals it gave 0.6 to 1.3 times the measured resistivities, and typically 0.85 times. Those runs had passed the checks that this one failed."}}, "run_times": {"this_property": ["PBEsol single point, 2 runs (7 atoms): 6 s (96 k-points) and 11 s (810 k-points) on 4 vCPUs (AMD EPYC).", "PBEsol relaxation (7 atoms, 384 k-points, 5 steps): 13 s on 4 vCPUs (AMD EPYC).", "PBEsol+SOC DFPT electron–phonon coupling with its ground state, Boltzmann resistivity and Eliashberg equations, completed despite an imaginary phonon, 2 runs (7 atoms): 27 min (486 k-points, 18-point q-mesh, 9,216-point fine k- and q-mesh) and 37 min (256 k-points, 32-point q-mesh, 6,912-point fine k- and q-mesh) on 60 vCPUs (Intel Xeon).", "PBEsol+SOC DFPT electron–phonon coupling with its ground state, Boltzmann resistivity and Eliashberg equations (7 atoms, 144 k-points, 18-point q-mesh, 9,216-point fine k- and q-mesh): 59 min on 60 vCPUs (Intel Xeon).", "Together these used 123 vCPU-hours."]}}